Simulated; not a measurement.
{"formula": "PdSe2", "space_group": "C2/c", "property": "core-level binding energy in X-ray photoemission", "of": {"line": "Pd 3d5/2"}, "method": {"name": "HSE06 without the valence electrons' spin–orbit coupling, with a core electron taken out of one atom in a supercell of 48 atoms, and the valence electrons relaxed (ΔSCF)", "program": "dft", "known_error": "In our tests without moments, this calculation in HSE06 put 15 measured lines of elements past Ti too low by 0.4 to 2.8 eV, so only differences between one element's crystals should be set against measurements."}, "notes": ["The hole leaves the supercell charged. The DFT code adds 0.08 eV for its periodic images, with the electrons' permittivity of 23.7 to 34.7 that it gives in r²SCAN.", "Counted from the valence band's top, an energy tells as much of that top as of the atom's charge, and a spectrum that is counted from the Fermi level would lie higher.", "The energies are the calculation's own, with no measured line to set their scale. In the supercell, the DFT code's search for a lower state of the electrons was off. Satellites, vibrations and surfaces are left out."], "caution": "The crystal's structure or ground state is in some doubt; see the notes after the results.", "values": {"binding_energy_from_the_valence_band_top_eV": 334.01, "counted_from": "the valence band's top"}, "structure": {"cell": {"a": 10.951, "b": 4.183, "c": 6.712, "beta": 124.91}, "sites": [["Pd", "4c", 0.25, 0.25, 0], ["Se", "8f", 0.109, 0.1624, 0.556]], "relaxed_in": "r²SCAN", "starting_structure": "a calculated one from the Open Quantum Materials Database"}, "ground_state": {"method": "r²SCAN", "program": "dft", "energy_above_hull_meV_per_atom": 0, "magnetic_order": "none"}, "notes_on_the_results": {"notes": ["The same calculation in plain r²SCAN gives 336.49 eV. Part of that difference is the core's own, and alike in all of the element's crystals.", "The remaining notes are on the crystal's structure and ground state.", "In r²SCAN, a gap as narrow as this crystal's is often half the real one, or less."]}, "run_times": {"this_property": ["HSE06 single point (6 atoms, 60 k-points): 16 s on 16 vCPUs (AMD EPYC).", "r²SCAN DFPT permittivity and Born charges with their ground state (6 atoms, 240 k-points, 864-point k-mesh for the density and further k-points of its own for the field's response): 96 s on 16 vCPUs (AMD EPYC).", "pydefect, image-charge correction: 2 s on 4 vCPUs (Intel Xeon).", "HSE06 ΔSCF core-level binding energy from a ground state and a spin-polarised core-hole run (48 atoms, 8 k-points): 48 min on 32 vCPUs (AMD EPYC).", "r²SCAN single point (6 atoms, 64 k-points): 11 s on 4 vCPUs (AMD EPYC).", "r²SCAN ΔSCF core-level binding energy from a ground state and a spin-polarised core-hole run (48 atoms, 8 k-points): 95 s on 16 vCPUs (AMD EPYC).", "Together these used 27 vCPU-hours."]}}